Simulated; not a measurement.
{"formula": "KPdScCl6", "space_group": "P312", "property": "relaxed structure and formation energy", "method": {"name": "r²SCAN+rVV10", "program": "dft"}, "notes": ["A learned potential took the relaxation's first steps, and DFT finished it. No distortion of lower symmetry was looked for, except any that an order of spins or orbitals brings, so the crystal may be unstable against one.", "The hull is built from a list of measured and predicted phases of these elements, in the same method. Most of those were relaxed by a learned potential and then loosely by DFT, which in a few left the potential's cell as it was.", "In our tests the cohesive energies of 22 transition metals missed by 0.4 eV per atom on average, and a compound carries its elements' errors in proportion.", "Our list of phases has no other structure of this formula, so none was compared.", "Its gap is called direct or indirect in the zone of the magnetic cell, which is twice as large as the crystal's primitive cell and folds its bands.", "Without a U, the gap in r²SCAN+rVV10 of a compound with moments on an open d shell can be several times too narrow.", "r²SCAN+rVV10 can choose the wrong magnetic order, or give one to a crystal that really has none."], "structure": {"cell": {"a": 6.459, "c": 6.796}, "sites": [["K", "1a", 0, 0, 0], ["Pd", "1d", "1/3", "2/3", 0.5], ["Sc", "1f", "2/3", "1/3", 0.5], ["Cl", "6l", 0.3676, 0.0037, 0.7112]], "relaxed_in": "r²SCAN+rVV10", "before_relaxation": {"source": "a calculated one from the Alexandria database", "space_group": "P312", "cell": {"a": 6.563, "c": 7.026}, "sites": [["K", "1a", 0, 0, 0], ["Pd", "1d", "1/3", "2/3", 0.5], ["Sc", "1f", "2/3", "1/3", 0.5], ["Cl", "6l", 0.3713, 0.0048, 0.705]]}}, "values": {"formation_energy_eV_per_atom": -1.838, "energy_above_hull_meV_per_atom": 45, "cohesive_energy_eV_per_atom": 3.78, "band_gap_eV": 1.49, "gap_is_direct": false, "least_direct_gap_eV": 1.51, "density_g_per_cm3": 2.73, "volume_Å3_per_atom": 27.28, "magnetic_order": "antiferromagnetic", "kind_of_order_is_decided_in_this_method": true, "net_moment_μB_per_formula_unit": 0.0, "dimensions_of_bonding": 3, "is_polar": false, "nearest_neighbours_Å": {"Sc–Cl": 2.49, "Pd–Cl": 2.52, "K–Cl": 3.07}, "neighbours": {"K": "6 Cl at 3.07 Å [KCl₆ octahedron, angles 84 to 97°]", "Pd": "6 Cl at 2.52 Å [PdCl₆ octahedron, angles 83 to 96°]", "Sc": "6 Cl at 2.49 Å [ScCl₆ octahedron, angles 85 to 96°]", "Cl": "1 Sc at 2.49 Å, 1 Pd at 2.52 Å (Sc–Cl–Pd 96°) and 1 K at 3.07 Å"}, "shortest_distances_of_other_pairs_Å": {"Pd–Sc": 3.73}, "lowest_mixture_of_other_formulas": [{"formula": "K3ScCl6", "space_group": "P2_1/c", "share_of_atoms": 0.37, "formation_energy_eV_per_atom": -2.438, "structure_is_from": "the Materials Project"}, {"formula": "PdCl2", "space_group": "P2_1/c", "share_of_atoms": 0.333, "formation_energy_eV_per_atom": -0.712, "structure_is_from": "the Materials Project"}, {"formula": "ScCl3", "space_group": "R-3", "share_of_atoms": 0.296, "formation_energy_eV_per_atom": -2.51, "structure_is_from": "the Materials Project"}], "energy_above_that_mixture_meV_per_atom": 45}, "notes_on_the_results": {"notes": ["The lowest orders that were compared lie within 1 meV per magnetic atom of each other, so in this method the crystal would order only below about 10 K, if at all, unless other pairs of spins couple more strongly.", "Through its 6 Cl, Pd shares edges with 3 Sc. Through its 6 Cl, Sc shares edges with 3 Pd. That count leaves out K.", "The formation energy is relative to bcc K, fcc Pd (ferromagnetic in r²SCAN+rVV10, unlike the real metal; the moments lower that metal by about 10 meV per Pd atom), hcp Sc (ferromagnetic in r²SCAN+rVV10, unlike the real metal; the moments lower that metal by about 40 meV per Sc atom) and Cl₂ molecules."], "on_the_method": {"known_error": "On compounds with a large volume per atom in our tests, it missed measured formation enthalpies by 0.06 eV per atom and volumes by 1.7% on average. Its competing phases and elements may have used any of our builds. Put on one zero, their energies agreed within 0.13 meV per atom in nine of ten, but about one magnetic run in fifty ended in another state."}}, "run_times": {"relaxation_and_ground_state": ["The learned potential PET-MAD, first guess at the structure, which DFT may not use (9 atoms): 12 s on 4 vCPUs (AMD EPYC).", "r²SCAN+rVV10 single point, 8 runs: from 4 s (9 atoms, 3×3×3 k-mesh, light settings) to 18 s (9 atoms, 192 k-points, spin-polarised) on 4 vCPUs (AMD EPYC), summing to 63 s.", "r²SCAN+rVV10 single point, 3 runs (18 atoms, spin-polarised): from 6 s (32 k-points, light settings) to 12 s (96 k-points) on 16 vCPUs (AMD EPYC), summing to 24 s.", "r²SCAN+rVV10 relaxation (9 atoms, 4×4×4 k-mesh, spin-polarised, 6 steps): 8 s on 16 vCPUs (AMD EPYC).", "r²SCAN+rVV10 single point with band energies, 3 runs (18 atoms, 96 k-points, spin-polarised): from 10 s (bands at 12 k-points) to 21 s (bands at 39 k-points) on 16 vCPUs (AMD EPYC), summing to 45 s.", "Together these used 26 vCPU-minutes."]}}